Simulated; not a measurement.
{"formula": "Tl5Cu14Se10", "space_group": "C2/m", "property": "plasma frequency and Fermi velocity", "method": {"name": "r²SCAN", "program": "The DFT code and BoltzTraP2 26.3.1", "known_error": "In our tests on 28 metals, its plasma frequencies missed the measured ones by 13% in the median and were mostly too high, most of all in the magnets Fe and FeSn, at 1.7 and 2.6 times the measured."}, "notes": ["BoltzTraP2 interpolated the bands from 1985 irreducible k-points. The sums over the Fermi surface are at 300 K, without spin–orbit coupling. The plasma frequency is Drude's, unscreened. All electrons are taken to have one mean free path λ, which isn't calculated. Correlations that make electrons heavier are left out."], "structure": {"cell": {"a": 18.47, "b": 3.893, "c": 18.451, "beta": 118.82}, "sites": [["Tl", "2a", 0, 0, 0], ["Tl", "4i", 0.1122, 0, 0.5991], ["Tl", "4i", 0.2234, 0, 0.1772], ["Cu", "4i", 0.0259, 0, 0.2168], ["Cu", "4i", 0.0893, 0, 0.3792], ["Cu", "4i", 0.1896, 0, 0.9507], ["Cu", "4i", 0.3044, 0, 0.532], ["Cu", "4i", 0.3652, 0, 0.6858], ["Cu", "4i", 0.4218, 0, 0.1277], ["Cu", "4i", 0.4785, 0, 0.2816], ["Se", "4i", 0.1125, 0, 0.794], ["Se", "4i", 0.226, 0, 0.3845], ["Se", "4i", 0.3354, 0, 0.9813], ["Se", "4i", 0.429, 0, 0.8317], ["Se", "4i", 0.4548, 0, 0.5709]], "relaxed_in": "r²SCAN", "starting_structure": "a measured one from the Crystallography Open Database"}, "values": {"plasma_frequency_eV": 1.16, "rms_fermi_velocity_1e5_m_per_s": 1.88, "resistivity_times_mean_free_path_1e-16_ohm_m2": 74.3, "lowest_plasma_frequency_eV": 0.54, "highest_plasma_frequency_eV": 1.73, "resistivity_times_mean_free_path_along_best_axis_1e-16_ohm_m2": 36.5, "resistivity_times_mean_free_path_along_worst_axis_1e-16_ohm_m2": 253}, "ground_state": {"method": "r²SCAN", "program": "dft", "energy_above_hull_meV_per_atom": 15, "magnetic_order": "none"}, "notes_on_the_results": {"notes": ["The plasma frequency is 1.73 eV along b, 0.86 at 4° from the normal to the bc plane and 0.54 at 4° from c, with a root mean square of 1.16. On their own k-mesh, these sums have 0.29 states per eV and atom at the Fermi level.", "The resistivity times λ is 36.5 × 10⁻¹⁶ Ω m² along b, 111 at 7° from the normal to the bc plane and 253 at 7° from c, with a harmonic mean of 74.3.", "The remaining notes are on the crystal's structure and ground state.", "The ground state's Fermi level lies about 0.2 eV below a gap of about 0.3 eV, with 1 hole between them for every 29 atoms."]}, "run_times": {"this_property": ["r²SCAN single point with band energies, 14 runs (29 atoms, 120 k-points): from 25 s (bands at 64 k-points) to 4.8 min (bands at 320 k-points) on 16 vCPUs, summing to 38 min.", "BoltzTraP2, band interpolation and Boltzmann transport, 5 runs (29 atoms): from 2 s (10 bands, 64 irreducible k-points) to 19 s (11 bands, 1,985 irreducible k-points) on 4 vCPUs (AMD EPYC), summing to 31 s.", "Together these used 10 vCPU-hours."]}}